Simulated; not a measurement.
{"formula": "PrHo3S6", "space_group": "P2_1/m", "property": "point defect", "of": {"defect": "Pr on Ho's site", "site": ["Ho", "2e", 0.6797, 0.25, 0.0019]}, "method": {"name": "HSE06 supercell at one k-point, with the atoms held where r²SCAN left them after a search in PBEsol, and corrected for its size, with the 4f electrons of Pr held in the core, as many as Pr³⁺ has", "program": "VASP 6.6.1, with our DFT code for the band gap and the permittivities, and pydefect 0.10.1 for the correction", "known_error": "This sort of defect wasn't checked systematically, but donors' levels deeper than 0.1 eV were 0.3 eV from measured ones on average, and anion vacancies' 0.5 eV; any level at which the 4f shell of Pr gains or loses an electron is missing, and so is any charge that needs one."}, "notes": ["An electron that might trap itself beside it wasn't sought. Only the nearest neighbours are listed, so longer bonds may be left out.", "The remaining notes are on the crystal's structure and ground state.", "Pr and Ho are calculated as trivalent, with their 4f electrons held in the core, so those moments and levels are left out. Their PAW files are pslibrary's, regenerated with an added f projector that was set by agreement with VASP.", "The gap in r²SCAN is typically 20 to 30% too narrow, by our tests."], "structure": {"cell": {"a": 11.043, "b": 3.979, "c": 11.321, "beta": 108.8}, "sites": [["Pr", "2e", 0.0497, 0.25, 0.1954], ["Ho", "2e", 0.1615, 0.25, 0.5871], ["Ho", "2e", 0.4421, 0.25, 0.3328], ["Ho", "2e", 0.6797, 0.25, 0.0019], ["S", "2e", 0.1195, 0.25, 0.9635], ["S", "2e", 0.3943, 0.25, 0.558], ["S", "2e", 0.4778, 0.25, 0.1115], ["S", "2e", 0.7332, 0.25, 0.7715], ["S", "2e", 0.8024, 0.25, 0.2514], ["S", "2e", 0.918, 0.25, 0.5928]], "relaxed_in": "r²SCAN", "starting_structure": "a calculated one from the Materials Project"}, "values": {"host_band_gap_eV": 1.79, "stable_charges": [0], "transition_levels": []}, "ground_state": {"method": "r²SCAN", "program": "our DFT code", "energy_above_hull_meV_per_atom": 0, "magnetic_order_without_4f_moments": "none"}, "notes_on_the_results": {"notes": ["Charges from +2 to −2 were calculated, in a supercell of 60 atoms whose images lie 11.0 Å apart. There, at one mean-value k-point, away from Γ, VASP relaxed 18 defect structures with PBEsol, and then, with r²SCAN, the best at each charge that the defect held. A relaxation stops, often at its first step in the second functional, once it is predicted to gain under 4 meV more in the first or 8 meV in the second, and that gain is counted. One that runs out of steps may have up to 50 meV left. The size correction (after Kumagai and Oba) uses a static permittivity of 14.3 to 17.0 by axis. Of three sites it is on the one that is lowest at a charge of 0, by 0.22 and 0.31 eV in PBEsol. Its other charges were started only there, and on another site its levels may differ.", "VASP then ran HSE06 on one of the defect's structures and on the perfect cell, with the atoms held. Those are the states that were stable in r²SCAN or might become so, and the hybrid hasn't tested any other charge. The valence-band top is the perfect cell's highest level, moved by r²SCAN's step from its k-point to the true top, and the gap of 1.8 eV is HSE06's by our DFT code. The 4f electrons of Pr and Ho are held in the core, so any band edge, level or trapping that they would bring is left out.", "The defect is neutral at every Fermi level, with no level found in the gap. No positive state was found to be stable in the gap. No negative state was found to be stable in the gap.", "Counting from the valence-band top, the study from r²SCAN's energies, in the same gap, has no level in the gap.", "At a charge of 0, it has 7 S at 2.79 to 2.99 Å, where Ho had 7 S at 2.68 to 2.91 Å."]}, "run_times": {"this_property": ["Our DFT code, r²SCAN single point (20 atoms, 20 k-points): 22 s on 4 vCPUs (Intel Xeon).", "Our DFT code, HSE06 single point (20 atoms, 36 k-points): 8.8 min on 32 vCPUs (Intel Xeon).", "Our DFT code, r²SCAN single point with band energies (20 atoms, 48 k-points, bands at 4 k-points): 11 s on 16 vCPUs (Intel Xeon).", "Our DFT code, r²SCAN DFPT Γ-point phonons, permittivity and Born charges with their ground state (20 atoms, 48 k-points, 336-point k-mesh for the field's response in a reduced basis): 14 min on 16 vCPUs (AMD EPYC).", "pydefect, finite-size charge corrections, 19 runs: 1 to 4 s each on 4 vCPUs (AMD EPYC), summing to 52 s.", "Its runs, timed or not, include those on the perfect crystal, and the semilocal search for the defect's structures."]}}